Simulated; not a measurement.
{"formula": "Ti3CoAl3Si2", "space_group": "P-62m", "property": "magnetic ground state among collinear orders", "method": {"name": "r²SCAN", "program": "dft", "known_error": "On metals of V to Ni other than oxides and halides in our tests, it told rightly whether a magnet has a net moment or is an antiferromagnet in 82 of 96, made strong magnets' net moments 14% too large on average, and gave moments to 13 of 22 that have no magnetic order. Its competing phases and elements may have used any of our builds. Put on one zero, their energies agreed within 0.13 meV per atom in nine of ten, but about one magnetic run in fifty ended in another state."}, "notes": ["The moments are spins alone, and a site's is that within a sphere whose radius is about 0.4 of its atom's shortest bond.", "The polarisation is averaged over about 0.1 eV.", "Moments that are too large can reverse the polarisation's sign, as they do in iron.", "r²SCAN puts the magnetic metals Cr, Fe and Co too low in energy beside many of their compounds, so one that has been made can seem unstable, most of all where that element is among its competing phases.", "In our tests r²SCAN made most magnetic metals' net moments too large, a few by over half. A weak moment can be several times too large, and even a large one may not be real."], "caution": "Some of these results are doubtful; see the notes after them.", "structure": {"cell": {"a": 6.426, "c": 3.662}, "sites": [["Ti", "3f", 0.4032, 0, 0], ["Co", "1a", 0, 0, 0], ["Al", "3g", 0.7572, 0, 0.5], ["Si", "2d", "1/3", "2/3", 0.5]], "relaxed_in": "r²SCAN", "starting_structure": "a calculated one from the Alexandria database"}, "values": {"magnetic_order": "ferromagnetic", "kind_of_order_is_decided_in_this_method": true, "net_moment_μB_per_formula_unit": 2.4, "magnetisation_T": 0.21, "site_moments_μB": {"Ti": 0.45, "Co": 0.6, "Si": -0.03}, "spin_polarisation_at_fermi_level_percent": 24, "list_of_orders": [{"order": "parallel spins", "energy_meV_per_magnetic_atom": 0}, {"order": "spins opposed in none of the Ti–Ti pairs at 3.66 Å and all of the Co–Ti pairs at 5.60 Å (0.2 μB on only 1/3 of the Ti)", "energy_meV_per_magnetic_atom": 14.1}, {"order": "spins opposed in half of the Ti–Ti pairs at 3.66 Å and none of the Co–Ti pairs at 5.60 Å (0.2 μB on Ti and 0.5 μB on Co)", "energy_meV_per_magnetic_atom": 20}]}, "ground_state": {"method": "r²SCAN", "program": "dft", "energy_above_hull_meV_per_atom": 79}, "notes_on_the_results": {"notes": ["By their coarse meshes of k-points, the list's energies can be several meV off.", "This is the lowest state found from 11 collinear starts. The list's distances and energies, per Ti or Co atom, are from rougher runs with fewer k-points, on the structure relaxed from parallel spins. With the two compared states relaxed and with the full k-points, the best other state lies 7.9 meV per Ti or Co atom higher. The list leaves out the state without moments, which lies at +23."]}}